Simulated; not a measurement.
{"formula": "Ni5Pt6Zn", "space_group": "Cmmm", "property": "Bader charges", "method": {"name": "r²SCAN, with Bader's analysis of the density", "program": "our DFT code", "known_error": "In our tests on over 100 crystals, our DFT code's and VASP's mean charges of an element differed by 0.01 e in the median, and by about 0.3 e at most, in perchlorates, where our DFT code's match a calculation with all the electrons."}, "notes": ["Sites are numbered by element in the order of the structure's list, and are given only where an element's atoms differ by 0.05 e or more.", "A Bader charge is not an oxidation state: in a salt it's usually smaller, and in an alloy it also counts how the atoms share the space.", "Our own script averages the atoms' charges, and gives any maximum of the density on a bond between two like atoms of a non-metal or metalloid to those atoms.", "Electrons between the atoms, as in an electride, count as an atom's unless the density has a maximum there.", "The values leave out spin–orbit coupling.", "The remaining notes are on the crystal's structure and ground state.", "r²SCAN can give a metal moments that are too large, or that the real one lacks, and can choose the wrong order."], "structure": {"cell": {"a": 3.859, "b": 11.572, "c": 7.147}, "sites": [["Ni", "2a", 0, 0, 0], ["Ni", "4i", 0, 0.3327, 0], ["Ni", "4j", 0, 0.3316, 0.5], ["Pt", "4l", 0, 0.5, 0.2443], ["Pt", "8n", 0, 0.1676, 0.2487], ["Zn", "2d", 0, 0, 0.5]], "relaxed_in": "r²SCAN", "starting_structure": "a calculated one from the Alexandria database"}, "values": {"mean_charges_e": {"Ni": 0.43, "Pt": -0.47, "Zn": 0.68}, "charges_of_unlike_sites_e": {"Ni1": 0.47, "Ni2": 0.44, "Ni3": 0.4}, "mean_basin_volumes_Å3": {"Ni": 9.9, "Pt": 16.7, "Zn": 9.8}}, "ground_state": {"method": "r²SCAN", "program": "our DFT code", "energy_above_hull_meV_per_atom": 7, "magnetic_order": "ferromagnetic"}, "run_times": {"this_property": ["Our DFT code, r²SCAN single point with Bader charges (12 atoms, 540 k-points, spin-polarised): 89 s on 16 vCPUs (Intel Xeon)."]}}